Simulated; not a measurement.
{"formula": "RbBa2IO6", "space_group": "R-3", "property": "band gap", "method": {"name": "HSE06, without phonons or spin–orbit coupling, but for the values that name the coupling", "program": "dft", "known_error": "In our tests on crystals other than halides to which it gave 4 to 6 eV, HSE06 missed 14 measured band gaps by 0.4 eV on average, nearly always too narrow, and 28 edges of absorption by as much, either way."}, "notes": ["The change that spin–orbit coupling makes to the gap is from HSE06 made self-consistent with it.", "Coordinates of k are in the reciprocal axes of the conventional cell."], "caution": "The crystal's structure or ground state is in some doubt; see the notes after the results.", "structure": {"cell": {"a": 6.394, "c": 14.634}, "sites": [["Rb", "3a", 0, 0, 0], ["Ba", "6c", 0, 0, 0.2565], ["I", "3b", 0, 0, 0.5], ["O", "18f", 0.0444, 0.2598, 0.5748]], "relaxed_in": "r²SCAN", "starting_structure": "a calculated one from the Alexandria database"}, "values": {"band_gap_eV": 4.65, "gap_type": "indirect", "valence_top_at": "zone-boundary point k = (0.5, 0, 0.5)", "conduction_bottom_at": "Γ", "least_direct_gap_eV": 5.02, "least_direct_gap_at": "Γ", "band_gap_with_spin_orbit_eV": 4.66, "least_direct_gap_with_spin_orbit_eV": 5.03}, "ground_state": {"method": "r²SCAN", "program": "dft", "energy_above_hull_meV_per_atom": 27, "band_gap_eV": 3.54, "band_gap_with_spin_orbit_eV": 3.55, "magnetic_order": "none"}, "notes_on_the_results": {"notes": ["The remaining notes are on the crystal's structure and ground state.", "The crystal lies 27 meV per atom above another structure of this formula, one from our own calculations in space group P2_1/m."]}, "run_times": {"this_property": ["HSE06 single point with band energies, 2 runs (10 atoms, 3×3×3 k-mesh): 5 s (bands at 1 k-point) and 12 s (bands at 5 k-points) on 16 vCPUs.", "HSE06+SOC single point with band energies (10 atoms, 3×3×3 k-mesh, bands at 1 k-point): 28 s on 16 vCPUs (AMD EPYC).", "Together these used 12 vCPU-minutes."]}}